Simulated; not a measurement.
{"formula": "La4Bi2O", "space_group": "I4/mmm", "property": "surface energy and work function", "of": {"face": "(1 0 3)", "termination": "half a plane of La, with La at 0.11 Å and Bi at 1.57 Å beneath it as cut"}, "method": {"name": "r²SCAN+rVV10 on a slab", "program": "dft"}, "notes": ["The cut leaves half of one plane on each side, and a face that ends in a whole plane can have very different values.", "The slab is bare and stoichiometric. A learned potential (PET-OMat) chose its cut and starting positions, from which r²SCAN+rVV10 relaxed it.", "The values leave out spin–orbit coupling."], "caution": "Some of these results are doubtful; see the notes after them.", "structure": {"cell": {"a": 4.799, "c": 18.054}, "sites": [["La", "4c", 0, 0.5, 0], ["La", "4e", 0, 0, 0.1762], ["Bi", "4e", 0, 0, 0.3607], ["O", "2a", 0, 0, 0]], "relaxed_in": "r²SCAN+rVV10", "starting_structure": "a calculated one from the Alexandria database", "slab": {"atoms": 56, "thickness_A": 15.0, "surface_cell": {"a": 4.8, "b": 23.09, "gamma": 90.0}}}, "values": {"surface_energy_J_per_m2": null, "work_function_eV": null}, "ground_state": {"method": "r²SCAN+rVV10", "program": "dft", "energy_above_hull_meV_per_atom": 81, "magnetic_order": "none"}, "notes_on_the_results": {"notes": ["More than 3.5 Å below the face, neighbouring atoms move 1.0 Å against each other as the slab relaxes, so it may no longer be a piece of this crystal. So its figures are unreliable, and none is given as a value.", "The cut breaks 18.0 La–La (3.39 to 3.98 Å), 14.4 La–Bi (3.46 to 3.48 Å) and 5.4 La–O (2.40 to 3.18 Å) bonds per nm², for the two new faces together."], "on_the_method": {"known_error": "None applies, since it gives no value."}}, "run_times": {"this_property": ["The learned potential PET-OMat, first guess at the structure, which DFT may not use (7 atoms): 8 s on 4 vCPUs (AMD EPYC).", "The learned potential PET-OMat, screening and relaxations of candidate slabs, 3 runs (at most 112 atoms): from 42 s (1 face) to 4.1 min (14 faces) on 16 vCPUs, summing to 5.8 min.", "r²SCAN+rVV10 relaxation in a fixed cell (14 atoms, 64 k-points, cell with vacuum, 5 steps): 30 s on 4 vCPUs (AMD EPYC 9R45).", "r²SCAN+rVV10 relaxation in a fixed cell, 5 runs (cell with vacuum): from 2.5 min (28 atoms, 32 k-points, 8 steps) to 14 min (56 atoms, 16 k-points, 19 steps) on 16 vCPUs, summing to 28 min.", "r²SCAN+rVV10 single point, 5 runs: from 69 s (14 atoms, 144 k-points, cell with vacuum) to 2.7 min (7 atoms, 1,008 k-points) on 4 vCPUs (Intel Xeon), summing to 9.8 min.", "r²SCAN+rVV10 single point, 6 runs: from 32 s (7 atoms, 1,080 k-points) to 2.8 min (56 atoms, 36 k-points, cell with vacuum) on 16 vCPUs (AMD EPYC), summing to 11 min.", "Together these used 12 vCPU-hours.", "These runs were for 6 cuts of its faces together."]}}